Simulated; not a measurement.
{"material": "Ag(111) on Ca-ended CaTiO₃(010) (orthorhombic perovskite structure)", "family": "metal films on oxides and halides", "design": {"metal": "Ag(111)", "substrate": "CaTiO3(010):Ca"}, "interface": "Ag(111) on Ca-ended CaTiO₃(010) (orthorhombic perovskite structure)", "metal_structure": "fcc", "model": "A clean film on a clean face, at 0 K. It is strained to a common cell with at least six of its atoms to a layer, and never to a smaller one or a multiple of that, even where the two lattices match, so it usually meets the face at many different sites. The work of adhesion is the work to part them, or twice the metal's surface energy if that is less. The contact angle follows from it by the Young–Dupré equation.", "method": "r²SCAN+rVV10 with PAW at 450 eV, in the DFT code. The learned potential PET-MAD searched for the face's reconstruction and the film's placing, and DFT relaxed the lowest that it found, with the ceramic's lower half held and the film's outer layers rigid. There is no dipole correction. Each material's crystal and surface energy, and an insulator's band edges, were calculated once beforehand, and aren't among this design's timed runs.", "check_against_measurements": {"summary": "The work of adhesion was compared with published wetting, mostly read at second hand (Harding 1970, Ogino 1973, Li 1992, Gladkikh 2015, and others). Nearly all is of liquid drops, whose works were divided by 0.78, the median ratio of the liquids' measured tensions to the calculated surface energies. On 46 pairs, changes were 0.73 J/m² off, against 0.84 for predicting none, but changes of substrate alone were no better than predicting none, and Fe, Co and Ni on silica came out about 1 J/m² too low. So the least change is supported only for a change of metal. A single contact angle, fitted to all pairs, does better, at 0.60. Pairs that reacted in the laboratory were left out, though some are allowed here, such as Ti on MgO. The angle was not scored, and the height and the barrier are unchecked. Three pairs that were found later, on Y₂O₃ and BaTiO₃, were missed by 0.4 to 0.6 J/m², and leave those figures nearly as they are. Only 16 of the listed crystals were compared, so the rest are unchecked, as are films of Sb, Bi and compounds.", "properties": {"work of adhesion": {"bar": "missed, with an error in a change of 0.73 J/m² where at most 0.45 was allowed, and 73% of signs right where 80% were needed", "least_change_taken_as_resolved": "0.8 J/m²"}}, "failed": {"a work of adhesion's change between two substrates": "an error in a change of 0.68 J/m², against a bar of 0.45 and 0.60 for predicting no change"}}, "known_limit": "The work to part is the strained film's, while the metal's surface energy is the unstrained one. The contact angle, the cap on the work of adhesion and any interface energy therefore mix the two, and may be biased where the strain changes the film's area by over 5%, as it does in this cell. The size of that bias wasn't calculated.", "warnings": ["This face's ending names its highest atoms, or an ionic crystal's highest cation, which needn't make up its whole outer plane.", "There is no Hubbard U, and no spin unless the metal is a magnet, so electrons that pass to the oxide's cations are poorly described."], "work_of_adhesion_J_per_m2": 0.72, "work_to_part_J_per_m2": 0.72, "work_to_part_before_sides_relax_J_per_m2": 0.79, "work_to_part_by_PET_MAD_J_per_m2": 0.42, "contact_angle_degrees": 115, "metal_surface_energy_J_per_m2": 1.24, "ceramic_surface_energy_mean_of_both_faces_J_per_m2": 1.47, "first_layer_above_highest_ceramic_atom_angstrom": 2.56, "first_layer_to_nearest_ceramic_atom": {"Ag–Ca": {"least_angstrom": 2.98, "mean_angstrom": 3.19}, "Ag–O": {"least_angstrom": 2.41, "mean_angstrom": 3.01}, "Ag–Ti": {"least_angstrom": 4.3, "mean_angstrom": 4.7}}, "in_the_top_angstrom_of_a_cell_of_the_bare_face": "2 O and 2 Ca", "area_angstrom2": 116.3, "film_principal_strains": [0.0601, 0.017], "angle_as_laid_between_film_shortest_in_plane_bond_and_face_shortest_repeat_degrees": 14.2, "k_mesh": [3, 3, 1], "electron_barrier_with_HSE06_edges_eV": 1.47, "ceramic_HSE06_gap_on_its_mesh_eV": 3.94, "barrier_range_over_the_middle_atoms_eV": 0.36, "barrier_definition": "The bulk's HSE06 conduction edge, lined up on the electrostatic potential at the slab's middle atoms, less the slab's r²SCAN+rVV10 Fermi level. The range is the span of those atoms' line-ups. That span is between single sites of a thin, relaxed slab, and isn't the mean's error. In 173 test designs the innermost atoms alone moved the mean by at most about 0.25 eV.", "bulk_HSE06_and_r2SCAN_edges_seconds_on_16_CPUs": 83, "crystals": ["CaTiO₃ is indexed in Pnma, with a = 5.435 Å, b = 7.608 Å, c = 5.350 Å, as DFT relaxed it. It started from the Crystallography Open Database's entry 1567488, which PET-MAD relaxed first."], "structure_relaxed_by_PET_MAD": {"cell_angstrom": [[10.701, 0.0, 0.0], [0.0, 10.869, 0.0], [0.0, 0.0, 34.415]], "elements": ["Ca", "Ca", "Ca", "Ca", "Ca", "Ca", "Ca", "Ca", "O", "O", "O", "O", "O", "O", "O", "O", "O", "O", "O", "O", "O", "O", "O", "O", "Ti", "Ti", "Ti", "Ti", "Ti", "Ti", "Ti", "Ti", "O", "O", "O", "O", "O", "O", "O", "O", "Ca", "Ca", "Ca", "Ca", "Ca", "Ca", "Ca", "Ca", "O", "O", "O", "O", "O", "O", "O", "O", "O", "O", "O", "O", "O", "O", "O", "O", "Ti", "Ti", "Ti", "Ti", "Ti", "Ti", "Ti", "Ti", "O", "O", "O", "O", "O", "O", "O", "O", "Ca", "Ca", "Ca", "Ca", "Ca", "Ca", "Ca", "Ca", "O", "O", "O", "O", "O", "O", "O", "O", "O", "O", "O", "O", "O", "O", "O", "O", "Ti", "Ti", "Ti", "Ti", "Ti", "Ti", "Ti", "Ti", "O", "O", "O", "O", "O", "O", "O", "O", "Ca", "Ca", "Ca", "Ca", "Ca", "Ca", "Ca", "Ca", "O", "O", "O", "O", "O", "O", "O", "O", "O", "O", "O", "O", "O", "O", "O", "O", "Ti", "Ti", "Ti", "Ti", "Ti", "Ti", "Ti", "Ti", "O", "O", "O", "O", "O", "O", "O", "O", "Ag", "Ag", "Ag", "Ag", "Ag", "Ag", "Ag", "Ag", "Ag", "Ag", "Ag", "Ag", "Ag", "Ag", "Ag", "Ag", "Ag", "Ag", "Ag", "Ag", "Ag", "Ag", "Ag", "Ag", "Ag", "Ag", "Ag", "Ag", "Ag", "Ag", "Ag", "Ag", "Ag", "Ag", "Ag", "Ag", "Ag", "Ag", "Ag", "Ag", "Ag", "Ag", "Ag", "Ag", "Ag", "Ag", "Ag", "Ag", "Ag", "Ag", "Ag", "Ag", "Ag", "Ag", "Ag", "Ag", "Ag", "Ag", "Ag", "Ag"], "positions_angstrom": [[2.741, 10.589, 19.018], [2.716, 5.201, 18.975], [8.071, 10.615, 18.981], [8.079, 5.18, 18.988], [10.675, 7.88, 18.981], [10.651, 2.451, 19.018], [5.297, 7.878, 18.993], [5.312, 2.486, 18.985], [3.011, 8.252, 19.123], [3.042, 2.874, 19.144], [8.41, 8.276, 19.113], [8.37, 2.812, 19.131], [4.976, 5.563, 19.113], [5.006, 0.16, 19.137], [10.361, 5.546, 19.117], [10.343, 0.095, 19.143], [1.582, 6.552, 17.482], [1.593, 1.116, 17.545], [6.932, 6.559, 17.517], [6.941, 1.116, 17.488], [1.089, 9.268, 17.498], [1.09, 3.825, 17.51], [6.444, 9.276, 17.525], [6.451, 3.844, 17.509], [2.688, 8.102, 17.279], [2.683, 2.665, 17.301], [8.042, 8.1, 17.3], [8.043, 2.664, 17.29], [-0.005, 10.815, 17.294], [-0.008, 5.375, 17.284], [5.344, 10.825, 17.299], [5.339, 5.383, 17.286], [3.761, 9.779, 16.978], [3.762, 4.34, 16.945], [9.115, 9.779, 16.944], [9.107, 4.335, 16.96], [4.266, 7.062, 16.945], [4.267, 1.63, 16.962], [9.613, 7.048, 16.946], [9.628, 1.622, 16.971], [2.707, 5.652, 15.285], [2.719, 0.213, 15.296], [8.063, 5.653, 15.292], [8.051, 0.212, 15.287], [5.324, 8.366, 15.286], [5.318, 2.934, 15.29], [10.668, 8.372, 15.291], [10.674, 2.922, 15.29], [2.287, 8.058, 15.292], [2.287, 2.603, 15.305], [7.634, 8.05, 15.293], [7.641, 2.611, 15.296], [0.398, 10.776, 15.303], [0.39, 5.316, 15.292], [5.73, 10.762, 15.301], [5.746, 5.333, 15.294], [4.235, 7.007, 13.692], [4.237, 1.573, 13.693], [9.587, 7.006, 13.695], [9.587, 1.571, 13.691], [3.789, 9.726, 13.687], [3.79, 4.288, 13.695], [9.146, 9.724, 13.696], [9.138, 4.29, 13.689], [0.01, 0.017, 13.429], [0.007, 5.449, 13.428], [5.358, 0.016, 13.428], [5.361, 5.451, 13.429], [2.666, 8.168, 13.424], [2.666, 2.731, 13.43], [8.017, 8.166, 13.431], [8.017, 2.733, 13.428], [1.114, 9.283, 13.092], [1.116, 3.844, 13.095], [6.466, 9.283, 13.096], [6.464, 3.845, 13.094], [1.561, 6.564, 13.094], [1.562, 1.13, 13.094], [6.911, 6.565, 13.093], [6.911, 1.128, 13.095], [2.629, 10.641, 11.477], [2.629, 5.206, 11.477], [7.98, 10.641, 11.477], [7.98, 5.206, 11.477], [0.046, 7.923, 11.477], [0.046, 2.489, 11.477], [5.396, 7.923, 11.477], [5.396, 2.489, 11.477], [3.089, 8.255, 11.477], [3.089, 2.82, 11.477], [8.439, 8.255, 11.477], [8.439, 2.82, 11.477], [4.937, 5.537, 11.477], [4.937, 0.103, 11.477], [10.287, 5.537, 11.477], [10.287, 0.103, 11.477], [1.546, 6.61, 9.913], [1.546, 1.175, 9.913], [6.896, 6.61, 9.913], [6.896, 1.175, 9.913], [1.13, 9.327, 9.913], [1.13, 3.892, 9.913], [6.481, 9.327, 9.913], [6.481, 3.892, 9.913], [2.69, 8.082, 9.607], [2.69, 2.648, 9.607], [8.041, 8.082, 9.607], [8.041, 2.648, 9.607], [10.687, 10.8, 9.607], [10.687, 5.365, 9.607], [5.336, 10.8, 9.607], [5.336, 5.365, 9.607], [3.802, 9.744, 9.255], [3.802, 4.309, 9.255], [9.152, 9.744, 9.255], [9.152, 4.309, 9.255], [4.225, 7.027, 9.255], [4.225, 1.592, 9.255], [9.575, 7.027, 9.255], [9.575, 1.592, 9.255], [2.77, 5.608, 7.539], [2.77, 0.173, 7.539], [8.121, 5.608, 7.539], [8.121, 0.173, 7.539], [5.256, 8.325, 7.539], [5.256, 2.89, 7.539], [10.607, 8.325, 7.539], [10.607, 2.89, 7.539], [2.238, 8.073, 7.677], [2.238, 2.638, 7.677], [7.588, 8.073, 7.677], [7.588, 2.638, 7.677], [0.438, 10.79, 7.677], [0.438, 5.356, 7.677], [5.788, 10.79, 7.677], [5.788, 5.356, 7.677], [4.143, 6.86, 6.039], [4.143, 1.426, 6.039], [9.493, 6.86, 6.039], [9.493, 1.426, 6.039], [3.884, 9.578, 6.039], [3.884, 4.143, 6.039], [9.235, 9.578, 6.039], [9.235, 4.143, 6.039], [0.102, 0.08, 5.876], [0.102, 5.515, 5.876], [5.452, 0.08, 5.876], [5.452, 5.515, 5.876], [2.575, 8.232, 5.876], [2.575, 2.798, 5.876], [7.925, 8.232, 5.876], [7.925, 2.798, 5.876], [1.167, 9.316, 5.5], [1.167, 3.882, 5.5], [6.518, 9.316, 5.5], [6.518, 3.882, 5.5], [1.509, 6.599, 5.5], [1.509, 1.164, 5.5], [6.86, 6.599, 5.5], [6.86, 1.164, 5.5], [11.029, 13.363, 22.1], [8.129, 12.646, 21.832], [16.011, 11.776, 21.848], [13.126, 11.166, 22.074], [11.701, 16.246, 21.898], [8.888, 15.499, 22.041], [6.021, 14.76, 21.974], [13.842, 13.986, 21.752], [12.462, 19.116, 21.887], [9.571, 18.415, 21.987], [6.746, 17.65, 22.0], [14.608, 16.913, 21.946], [10.322, 10.484, 21.742], [7.442, 20.541, 21.998], [15.304, 19.814, 22.018], [12.672, 12.798, 24.308], [9.772, 12.021, 24.222], [6.936, 11.364, 24.225], [14.807, 10.6, 24.284], [13.38, 15.632, 24.187], [10.521, 14.988, 24.312], [7.664, 14.208, 24.271], [15.478, 13.476, 24.184], [14.07, 18.557, 24.263], [11.248, 17.853, 24.244], [8.38, 17.146, 24.294], [16.22, 16.39, 24.284], [11.901, 20.735, 24.236], [9.108, 20.058, 24.249], [6.242, 19.299, 24.295], [14.301, 12.249, 26.562], [11.447, 11.524, 26.562], [8.594, 10.8, 26.562], [5.74, 10.075, 26.562], [15.014, 15.148, 26.562], [12.16, 14.423, 26.562], [9.307, 13.698, 26.562], [6.453, 12.974, 26.562], [15.728, 18.046, 26.562], [12.874, 17.322, 26.562], [10.02, 16.597, 26.562], [7.167, 15.872, 26.562], [13.587, 20.22, 26.562], [10.734, 19.495, 26.562], [7.88, 18.771, 26.562], [10.972, 13.215, 28.915], [8.118, 12.491, 28.915], [15.965, 11.766, 28.915], [13.112, 11.041, 28.915], [11.685, 16.114, 28.915], [8.831, 15.389, 28.915], [5.978, 14.664, 28.915], [13.825, 13.94, 28.915], [12.398, 19.012, 28.915], [9.545, 18.288, 28.915], [6.691, 17.563, 28.915], [14.538, 16.838, 28.915], [10.258, 10.317, 28.915], [7.404, 20.462, 28.915], [15.252, 19.737, 28.915]]}, "structure_relaxed_by_DFT": {"cell_angstrom": [[10.701, 0.0, 0.0], [0.0, 10.869, 0.0], [0.0, 0.0, 34.415]], "elements": ["Ca", "Ca", "Ca", "Ca", "Ca", "Ca", "Ca", "Ca", "O", "O", "O", "O", "O", "O", "O", "O", "O", "O", "O", "O", "O", "O", "O", "O", "Ti", "Ti", "Ti", "Ti", "Ti", "Ti", "Ti", "Ti", "O", "O", "O", "O", "O", "O", "O", "O", "Ca", "Ca", "Ca", "Ca", "Ca", "Ca", "Ca", "Ca", "O", "O", "O", "O", "O", "O", "O", "O", "O", "O", "O", "O", "O", "O", "O", "O", "Ti", "Ti", "Ti", "Ti", "Ti", "Ti", "Ti", "Ti", "O", "O", "O", "O", "O", "O", "O", "O", "Ca", "Ca", "Ca", "Ca", "Ca", "Ca", "Ca", "Ca", "O", "O", "O", "O", "O", "O", "O", "O", "O", "O", "O", "O", "O", "O", "O", "O", "Ti", "Ti", "Ti", "Ti", "Ti", "Ti", "Ti", "Ti", "O", "O", "O", "O", "O", "O", "O", "O", "Ca", "Ca", "Ca", "Ca", "Ca", "Ca", "Ca", "Ca", "O", "O", "O", "O", "O", "O", "O", "O", "O", "O", "O", "O", "O", "O", "O", "O", "Ti", "Ti", "Ti", "Ti", "Ti", "Ti", "Ti", "Ti", "O", "O", "O", "O", "O", "O", "O", "O", "Ag", "Ag", "Ag", "Ag", "Ag", "Ag", "Ag", "Ag", "Ag", "Ag", "Ag", "Ag", "Ag", "Ag", "Ag", "Ag", "Ag", "Ag", "Ag", "Ag", "Ag", "Ag", "Ag", "Ag", "Ag", "Ag", "Ag", "Ag", "Ag", "Ag", "Ag", "Ag", "Ag", "Ag", "Ag", "Ag", "Ag", "Ag", "Ag", "Ag", "Ag", "Ag", "Ag", "Ag", "Ag", "Ag", "Ag", "Ag", "Ag", "Ag", "Ag", "Ag", "Ag", "Ag", "Ag", "Ag", "Ag", "Ag", "Ag", "Ag"], "positions_angstrom": [[2.732, 10.604, 18.928], [2.693, 5.182, 18.887], [8.08, 10.628, 18.897], [8.086, 5.183, 18.917], [10.68, 7.895, 18.894], [10.645, 2.455, 18.913], [5.282, 7.882, 18.921], [5.29, 2.505, 18.896], [2.98, 8.264, 19.105], [3.031, 2.868, 19.112], [8.415, 8.274, 19.086], [8.366, 2.789, 19.112], [4.956, 5.559, 19.092], [5.001, 0.178, 19.118], [10.385, 5.544, 19.092], [10.35, 0.085, 19.114], [1.579, 6.557, 17.435], [1.582, 1.121, 17.496], [6.924, 6.561, 17.491], [6.929, 1.123, 17.451], [1.091, 9.273, 17.448], [1.093, 3.83, 17.462], [6.443, 9.282, 17.501], [6.455, 3.854, 17.475], [2.678, 8.106, 17.225], [2.671, 2.666, 17.222], [8.034, 8.103, 17.257], [8.028, 2.666, 17.235], [-0.002, 10.816, 17.219], [-0.006, 5.382, 17.231], [5.35, 10.829, 17.248], [5.338, 5.391, 17.24], [3.767, 9.777, 16.947], [3.766, 4.336, 16.908], [9.115, 9.777, 16.906], [9.112, 4.332, 16.934], [4.26, 7.066, 16.918], [4.257, 1.628, 16.919], [9.606, 7.045, 16.912], [9.614, 1.617, 16.929], [2.703, 5.664, 15.248], [2.718, 0.218, 15.256], [8.057, 5.662, 15.261], [8.047, 0.222, 15.248], [5.322, 8.377, 15.255], [5.317, 2.947, 15.252], [10.666, 8.378, 15.253], [10.667, 2.936, 15.251], [2.285, 8.07, 15.279], [2.276, 2.608, 15.292], [7.626, 8.056, 15.284], [7.635, 2.621, 15.286], [0.402, 10.782, 15.289], [0.392, 5.324, 15.277], [5.732, 10.767, 15.292], [5.744, 5.344, 15.285], [4.234, 7.015, 13.683], [4.233, 1.579, 13.686], [9.584, 7.012, 13.686], [9.583, 1.577, 13.683], [3.79, 9.732, 13.679], [3.789, 4.294, 13.687], [9.146, 9.73, 13.687], [9.137, 4.296, 13.683], [0.001, 0.009, 13.388], [0.001, 5.444, 13.394], [5.352, 0.009, 13.393], [5.354, 5.446, 13.396], [2.674, 8.163, 13.39], [2.673, 2.726, 13.388], [8.022, 8.16, 13.401], [8.023, 2.729, 13.393], [1.113, 9.287, 13.084], [1.115, 3.847, 13.084], [6.465, 9.288, 13.088], [6.462, 3.849, 13.088], [1.561, 6.568, 13.089], [1.561, 1.134, 13.084], [6.911, 6.567, 13.085], [6.911, 1.132, 13.09], [2.629, 10.641, 11.477], [2.629, 5.206, 11.477], [7.98, 10.641, 11.477], [7.98, 5.206, 11.477], [0.046, 7.923, 11.477], [0.046, 2.489, 11.477], [5.396, 7.923, 11.477], [5.396, 2.489, 11.477], [3.089, 8.255, 11.477], [3.089, 2.82, 11.477], [8.439, 8.255, 11.477], [8.439, 2.82, 11.477], [4.937, 5.537, 11.477], [4.937, 0.103, 11.477], [10.287, 5.537, 11.477], [10.287, 0.103, 11.477], [1.546, 6.61, 9.913], [1.546, 1.175, 9.913], [6.896, 6.61, 9.913], [6.896, 1.175, 9.913], [1.13, 9.327, 9.913], [1.13, 3.892, 9.913], [6.481, 9.327, 9.913], [6.481, 3.892, 9.913], [2.69, 8.082, 9.607], [2.69, 2.648, 9.607], [8.041, 8.082, 9.607], [8.041, 2.648, 9.607], [10.687, 10.8, 9.607], [10.687, 5.365, 9.607], [5.336, 10.8, 9.607], [5.336, 5.365, 9.607], [3.802, 9.744, 9.255], [3.802, 4.309, 9.255], [9.152, 9.744, 9.255], [9.152, 4.309, 9.255], [4.225, 7.027, 9.255], [4.225, 1.592, 9.255], [9.575, 7.027, 9.255], [9.575, 1.592, 9.255], [2.77, 5.608, 7.539], [2.77, 0.173, 7.539], [8.121, 5.608, 7.539], [8.121, 0.173, 7.539], [5.256, 8.325, 7.539], [5.256, 2.89, 7.539], [10.607, 8.325, 7.539], [10.607, 2.89, 7.539], [2.238, 8.073, 7.677], [2.238, 2.638, 7.677], [7.588, 8.073, 7.677], [7.588, 2.638, 7.677], [0.438, 10.79, 7.677], [0.438, 5.356, 7.677], [5.788, 10.79, 7.677], [5.788, 5.356, 7.677], [4.143, 6.86, 6.039], [4.143, 1.426, 6.039], [9.493, 6.86, 6.039], [9.493, 1.426, 6.039], [3.884, 9.578, 6.039], [3.884, 4.143, 6.039], [9.235, 9.578, 6.039], [9.235, 4.143, 6.039], [0.102, 0.08, 5.876], [0.102, 5.515, 5.876], [5.452, 0.08, 5.876], [5.452, 5.515, 5.876], [2.575, 8.232, 5.876], [2.575, 2.798, 5.876], [7.925, 8.232, 5.876], [7.925, 2.798, 5.876], [1.167, 9.316, 5.5], [1.167, 3.882, 5.5], [6.518, 9.316, 5.5], [6.518, 3.882, 5.5], [1.509, 6.599, 5.5], [1.509, 1.164, 5.5], [6.86, 6.599, 5.5], [6.86, 1.164, 5.5], [11.056, 13.377, 21.869], [8.137, 12.693, 21.542], [16.039, 11.708, 21.556], [13.147, 11.168, 21.858], [11.678, 16.262, 21.619], [8.901, 15.51, 21.805], [6.045, 14.784, 21.716], [13.851, 13.975, 21.507], [12.519, 19.102, 21.591], [9.566, 18.434, 21.736], [6.765, 17.647, 21.745], [14.651, 16.904, 21.661], [10.354, 10.489, 21.491], [7.453, 20.519, 21.753], [15.321, 19.803, 21.777], [12.688, 12.81, 24.019], [9.767, 12.026, 23.913], [6.951, 11.379, 23.903], [14.821, 10.599, 23.989], [13.38, 15.641, 23.86], [10.528, 15.002, 24.015], [7.666, 14.209, 23.972], [15.49, 13.463, 23.855], [14.075, 18.54, 23.956], [11.254, 17.868, 23.925], [8.384, 17.154, 23.996], [16.215, 16.387, 23.986], [11.902, 20.716, 23.926], [9.116, 20.075, 23.953], [6.245, 19.293, 23.995], [14.29, 12.248, 26.218], [11.436, 11.523, 26.218], [8.583, 10.799, 26.218], [5.729, 10.074, 26.218], [15.004, 15.146, 26.218], [12.15, 14.422, 26.218], [9.296, 13.697, 26.218], [6.443, 12.972, 26.218], [15.717, 18.045, 26.218], [12.863, 17.32, 26.218], [10.01, 16.596, 26.218], [7.156, 15.871, 26.218], [13.577, 20.219, 26.218], [10.723, 19.494, 26.218], [7.87, 18.77, 26.218], [10.961, 13.214, 28.571], [8.107, 12.489, 28.571], [15.955, 11.765, 28.571], [13.101, 11.04, 28.571], [11.674, 16.112, 28.571], [8.821, 15.388, 28.571], [5.967, 14.663, 28.571], [13.814, 13.939, 28.571], [12.388, 19.011, 28.571], [9.534, 18.286, 28.571], [6.68, 17.562, 28.571], [14.528, 16.837, 28.571], [10.248, 10.316, 28.571], [7.394, 20.46, 28.571], [15.241, 19.736, 28.571]]}, "run_times": ["search of a film's placings with PET-MAD (220 atoms): 111 s on 16 vCPUs (AMD EPYC).", "r²SCAN+rVV10 relaxation of a slab (220 atoms): 865 s on 60 vCPUs (AMD EPYC).", "r²SCAN+rVV10 relaxation of a slab, 4 runs (60 to 160 atoms): 86 to 550 s each on 16 vCPUs (AMD EPYC, Intel Xeon).", "r²SCAN+rVV10 levels of a slab (220 atoms): 254 s on 60 vCPUs (AMD EPYC)."]}